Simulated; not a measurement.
{"formula": "MgV(CO3)2", "space_group": "R-3", "property": "effective masses", "method": {"name": "r²SCAN+U without spin–orbit coupling or phonons, as the bare bands' conductivity masses, averaged over each edge's carriers at 300 K", "program": "The DFT code and BoltzTraP2 26.3.1"}, "notes": ["A carrier's mass is the harmonic mean over directions.", "The distance to the next band is the least at one k-point, among the states within 0.1 eV of the edge.", "The masses are averaged over magnetic domains.", "The moments are held in their order, which a real crystal may have lost at 300 K. Another order, even of nearly the same energy, can halve or double a heavy mass.", "Values are capped at 50 mₑ. A heavier mass is only rough, and the interpolation's noise can make it far too light.", "These masses can depend strongly on the U, and with the same U two codes differed by a quarter in one of our tests. Real carriers in such a crystal may hop as small polarons, which are left out.", "The remaining notes are on the crystal's structure and ground state.", "In our tests on oxides, the gap in r²SCAN with a U missed measured ones by 0.5 eV on average, and was about as often too wide as too narrow.", "r²SCAN+U can choose the wrong magnetic order, or give one to a crystal that really has none."], "caution": "Some of these results are doubtful; see the notes after them.", "values": {"electron_mass_mₑ": 3.9, "electron_masses_by_direction_mₑ": {"in the ab plane": 3.6, "along c": 4.7}, "electron_density_of_states_mass_mₑ": 6.5, "effective_density_of_conduction_states_at_300_K_per_cm3": 4.2e+20, "distance_to_the_next_conduction_band_of_its_spin_eV": 0.06, "hole_mass_mₑ": 42, "hole_masses_by_direction_mₑ": {"in the ab plane": 36, "along c": "over 50"}, "hole_density_of_states_mass_mₑ": 20, "effective_density_of_valence_states_at_300_K_per_cm3": 2.2e+21, "distance_to_the_next_valence_band_of_its_spin_eV": 0.04}, "structure": {"cell": {"a": 4.689, "c": 15.048}, "sites": [["Mg", "3a", 0, 0, 0], ["V", "3b", 0, 0, 0.5], ["C", "6c", 0, 0, 0.2515], ["O", "18f", 0.0085, 0.2782, 0.7487]], "relaxed_in": "r²SCAN+U (U = 1 eV on V)", "starting_structure": "a calculated one from the Open Quantum Materials Database"}, "ground_state": {"method": "r²SCAN+U", "program": "dft", "energy_above_hull_meV_per_atom": 15, "magnetic_order": "antiferromagnetic"}, "notes_on_the_results": {"notes": ["Holes: 36.5 mₑ in the ab plane and 58 along c, with a harmonic mean of 41.7. Their density-of-states mass, with all bands and valleys, is 19.6 mₑ. At the edge's own wavevector, the next band of its spin lies 0.21 eV lower. Among the states within 0.1 eV of the edge, that vertical distance falls to about 0.04 eV.", "The magnetic cell is twice as large as the crystal's primitive cell. That folds the bands, so the next band can be the same one, brought from another wavevector."], "on_the_method": {"known_error": "We have no test on magnets or on bands as narrow as its electrons' and holes', whose masses depend strongly on the functional and the U, and whose real carriers often hop as small polarons."}}, "run_times": {"this_property": ["r²SCAN+U single point with band energies, 5 runs (20 atoms, 224 k-points, spin-polarised): from 29 s (bands at 151 k-points) to 56 s (bands at 320 k-points) on 16 vCPUs (AMD EPYC), summing to 3.5 min.", "BoltzTraP2, band interpolation and Boltzmann transport (20 atoms, 12 bands, 570 irreducible k-points): 15 s on 4 vCPUs (AMD EPYC).", "Together these used 57 vCPU-minutes."]}}